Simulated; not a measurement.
{"formula": "Ca3Au9Sn2", "space_group": "Immm", "property": "orbital make-up of the electronic states", "method": {"name": "r²SCAN, with Löwdin's projections of the states", "program": "our DFT code", "known_error": "In our tests on 61 crystals, our DFT code and VASP agreed within 0.05 eV on a centre and 1 point on a share nine times in ten, but another choice of orbitals often changes a share by 10 to 60% of itself, and typically moves a centre by 0.1 eV, or by 0.3 for an early metal's d and 0.7 for a metal's p."}, "notes": ["Our DFT code projects the states on free atoms' orbitals, made orthogonal by Löwdin's method, and our own script averages over energy, so counts and shares are approximate.", "A shell's centre is the mean energy of the middle 80% of its filled states, over all its element's atoms, and its marks are the means around their 10% and 90% points. Its count includes its share of the bonds, so a formally empty shell has one too.", "Energies are from the Fermi level, and states are counted down to −12 eV, or −17 for Sn 5s and Sn 5p. A shell may have gaps between its marks, so its centre is a mean and needn't be a level. Weight in a distant band can pull a mark far out, and the centre too.", "Densities of states are of both spins, and are converged to about 5%, except beside narrow peaks and in dips. Those at the Fermi level are averaged over about 0.1 eV, so beside a steep edge they take in its tail.", "The empty d shell of Ca is projected on for the shares, and not for the counts.", "The d shell of Ca is wide enough to take in part of the neighbours' states, so its weight at the Fermi level can be too high.", "These states are calculated without spin–orbit coupling, which would split Au 5d and Sn 5p."], "caution": "Some of these results are doubtful; see the notes after them.", "structure": {"cell": {"a": 4.322, "b": 10.451, "c": 13.494}, "sites": [["Ca", "2a", 0, 0, 0], ["Ca", "4i", 0, 0, 0.2891], ["Au", "2d", 0.5, 0, 0.5], ["Au", "8l", 0, 0.2973, 0.1464], ["Au", "8l", 0, 0.3721, 0.3485], ["Sn", "4h", 0, 0.1886, 0.5]], "relaxed_in": "r²SCAN", "starting_structure": "a calculated one from the Alexandria database"}, "values": {"filled_shells": {"Au 5d": {"electrons_per_atom": 9.8, "centre_eV": -4.6, "lower_mark_eV": -5.9, "upper_mark_eV": -3.0}, "Sn 5s": {"electrons_per_atom": 1.7, "centre_eV": -7.42, "lower_mark_eV": -9.8, "upper_mark_eV": -1.6}, "Sn 5p": {"electrons_per_atom": 3.0, "centre_eV": -3.67, "lower_mark_eV": -6.8, "upper_mark_eV": -0.5}}, "states_at_the_fermi_level_per_eV_per_atom": 0.34, "mean_states_per_eV_per_atom_in_ranges_from_the_fermi_level": {"−1.5 to 0 eV": 0.33, "−0.3 to 0 eV": 0.31, "0 to 0.3 eV": 0.38, "0 to 1.5 eV": 0.39}, "shares_at_the_fermi_level_percent": {"Sn 5p": 26, "Ca 3d": 17, "Au 5d": 13, "Sn 5s": 3, "the rest": 41}, "states_at_the_fermi_level_per_eV_per_atom_of_its_element": {"Ca 3d": 0.27, "Au 5d": 0.069, "Sn 5s": 0.071, "Sn 5p": 0.61}}, "ground_state": {"method": "r²SCAN", "program": "our DFT code", "energy_above_hull_meV_per_atom": 40, "magnetic_order": "none"}, "notes_on_the_results": {"notes": ["Within 1.5 eV of the Fermi level the density of states, per eV and atom and averaged over about 0.1 eV, is highest (0.46) at +0.40 eV. Within 1.5 eV of the Fermi level it is lowest (0.29) at −0.35 eV.", "The rest of the states lies in shells that aren't named, such as most elements' outer s, or in no orbital, as between the atoms. At the Fermi level it is so large that the named shells are a poor description. Most metals' empty p shells aren't projected on, so their neighbours' counts and shares take in part of that weight."]}, "run_times": {"this_property": ["Our DFT code, r²SCAN single point with density of states, 2 runs (14 atoms, 9×9×9 k-mesh, 17×17×17 k-mesh for the density of states): 2.4 to 2.6 min each on 16 vCPUs (AMD EPYC).", "Of these, the runs added for the analysis of the shells (methods run: r²SCAN) used 42 vCPU-minutes.", "Of these, the runs added for the analysis of the Fermi level (methods run: r²SCAN) used 38 vCPU-minutes.", "A calculation may also rest on runs that weren't added for it."]}}